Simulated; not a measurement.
{"series": "Guests making the same hops into vacancies of amorphous Ru₇₂B₂₈, in which only the guest changes", "guest": "Ir", "host": "amorphous Ru₇₂B₂₈", "what": "One Ir atom on a site of Ru, hopping into a vacancy of that site's element beside it. A real glass needn't diffuse by vacancies, which can close up, above all when it's warm.", "method": "Plane-wave PAW DFT in our DFT code, in neutral cells at the host's own lattice, with a Gaussian smearing of 0.1 eV and no vibrational terms. r²SCAN relaxed the atoms to about 0.025 eV/Å, and ran climbing-image elastic bands to 0.06, at the one k-point (¼, ¼, ¼) and without the program's default test that a top has only one unstable direction. Its energies are single points with a search for lower electronic states, on a shifted 2×2×2 mesh, with a smooth cutoff centred on 570 eV, and are extrapolated to no smearing. PBEsol and RPBE have the same structures, scaled to the host's volume in that functional, with no relaxation or search of their own, so a very low barrier can come out negative. They start from r²SCAN's state, or for a foreign guest from V to Ni afresh, with a moment on it.", "search": "The learned potential PET-MAD-S 1.6 tried 24 random vacancies, each with up to three of its nearest like atoms. 24 stayed open at both ends of a hop with a barrier, and each took its easiest such hop. r²SCAN ran 12 of them for the host's own atom, and these are among those that it confirmed. So they aren't a fair sample of all its sites, and probably favour that atom over a guest. A guest starts from that atom's band. The potential also relaxed three bowed paths for it, and r²SCAN ran the lowest that went another way, if that was about as low. Other neighbours' hops, and the vacancy's way back round the guest, weren't tried.", "definitions": "The substitution energy is that of exchanging a host atom for the guest, with both elements as reservoirs. It and the binding count from any lower state to which the host relaxed once its atom was put back (host_settled_by_eV). A vacancy's formation energy is against its own element too. The binding is positive where the guest makes the vacancy cheaper to form. The barrier is the path's top over its start. The activation over the host's own atom is the guest's barrier, less that atom's on the same hop and less the binding. An element's reference is its crystal, relaxed in each functional: face-centred cubic Ir; hexagonal close-packed Ru. A rate is (kT/h) exp(−barrier/kT), with that prefactor assumed, for a guest that is already at the start. It ignores the hop back, and so is no rate of diffusion. Neighbours lie within 0.45 Å of the sum of the two covalent radii. Charges and volumes are Bader's, and are null where the program warned of unstable basins at or beside the guest, and for Be, whose charges proved erratic. Moments are Hirshfeld's, and in a host that is otherwise no magnet a small one on the cell alone may be an artefact. atoms_near lists those within 3.6 Å of the guest, by their x, y and z from it in Å. band is at the one k-point, and gives each image's distance of the guest from its start in Å, and its energy in eV. Of the other bands, an unfinished one was usually stopped as too high, so its top is no saddle, and one to no well ends under 0.05 eV below its top. band's_warnings are the program's own codes. estimated_change_at_a_relaxed_volume_eV comes from the pressures and the bulk modulus, and isn't included in any value.", "lab_check": "This missed its check. In 16 cases in Pd–Cu–Si and Fe–Ni–B glasses, changes between guests in the main method's mean activation over the host's own atom were set against those in measured activation energies of diffusion (as tabulated by Faupel et al., Rev. Mod. Phys., 2003). They were off by a mean of 0.92 eV, or 105% of their measured size, and 20 of the 45 over 0.3 eV had the right sign. No barrier, binding, substitution energy or vacancy's energy was checked by itself.", "known_errors": "Sites differ, and one guest's barriers in one host scatter by a median 60% of their mean. A missed path leaves a barrier too high. Twice as many bowed paths from another seed moved 48 barriers by a mean of 0.000 eV (0.0% of their mean size). Going from the one k-point to the mesh moved 1309 barriers of voids and vacancies by a mean of 0.05 eV (5% of their mean size), and a 3×3×3 mesh then moved 16 voids' barriers by a mean of 0.02 eV (1% of their mean size). VASP's r²SCAN, on the same structures, differed from 23 barriers by a mean of 0.005 eV (0.5% of their mean size). The test of a top's order left 13 voids' barriers unchanged, 12 of them in metallic glasses. Three more, in trial cells of nitrides, gave no comparison, as the repeat found a lower start. No larger cell was tried.", "the_host": {"cells": "3 periodic cells with no surface, chosen from four or five for a low energy and no strong Bragg peak, though so small a cell can be partly ordered or demixed. Learned potentials quenched them from the melt (NEP89, under 1 GPa, at about 10, 40 and 600 K/ps). The learned PET-MAD-S 1.6 annealed each briefly and kept whichever of 270 or more local disturbances, swaps of unlike atoms among them, lowered it, and r²SCAN relaxed it to about zero stress. Such a glass can still settle further, and a deposited film can be more porous, less pure or crystalline.", "atoms_in_a_cell": {"B": 30, "Ru": 78}, "in_r²SCAN_without_spin": {"density_g_cm3": 10.73, "one_cell's_rough_bulk_modulus_GPa": 310, "states_at_the_Fermi_level_per_eV_and_atom": 0.76, "mean_Bader_charges_e": {"B": -0.12, "Ru": 0.05}}}, "over_the_hops": {"on_Ru_sites": {"substitution_energy_eV": {"count": 4, "mean": {"r²SCAN": -0.09, "PBEsol": -0.09, "RPBE": -0.09}, "r²SCAN's_range": [-0.15, 0.02], "r²SCAN's_standard_error": 0.04, "methods'_agreement_beyond_0.05_eV": {"on_each_member's_sign": {"agree": 3, "disagree": 0, "too_close_to_tell": 1}, "on_each_pair's_order": {"agree": 3, "disagree": 0, "too_close_to_tell": 3}}}, "binding_to_the_vacancy_eV": {"count": 4, "mean": {"r²SCAN": 0.07, "PBEsol": 0.08, "RPBE": 0.06}, "r²SCAN's_range": [0.04, 0.13], "r²SCAN's_standard_error": 0.02, "methods'_agreement_beyond_0.05_eV": {"on_each_member's_sign": {"agree": 2, "disagree": 0, "too_close_to_tell": 2}, "on_each_pair's_order": {"agree": 2, "disagree": 0, "too_close_to_tell": 4}}}, "barrier_eV": {"count": 4, "mean": {"r²SCAN": 0.77, "PBEsol": 0.76, "RPBE": 0.69}, "r²SCAN's_range": [0.43, 1.52], "r²SCAN's_standard_error": 0.25, "methods'_agreement_beyond_0.05_eV": {"on_each_member's_sign": {"agree": 4, "disagree": 0}, "on_each_pair's_order": {"agree": 5, "disagree": 1}}}, "activation_over_the_host's_own_atom_eV": {"count": 4, "mean": {"r²SCAN": -0.09, "PBEsol": -0.08, "RPBE": -0.07}, "r²SCAN's_range": [-0.23, -0.01], "r²SCAN's_standard_error": 0.05, "methods'_agreement_beyond_0.05_eV": {"on_each_member's_sign": {"agree": 1, "disagree": 0, "too_close_to_tell": 3}, "on_each_pair's_order": {"agree": 3, "disagree": 0, "too_close_to_tell": 3}}}}}, "hops": [{"hop": 1, "cell": 1, "between_sites_of": "Ru", "barrier_eV": {"r²SCAN": 0.49, "PBEsol": 0.34, "RPBE": 0.42}, "end_over_start_eV": {"r²SCAN": -0.34, "PBEsol": -0.5, "RPBE": -0.3}, "substitution_energy_eV": {"r²SCAN": -0.15, "PBEsol": -0.14, "RPBE": -0.14}, "binding_to_the_vacancy_eV": {"r²SCAN": 0.04, "PBEsol": 0.03, "RPBE": 0.02}, "activation_over_the_host's_own_atom_eV": {"r²SCAN": -0.08, "PBEsol": -0.1, "RPBE": -0.05}, "barrier_of_the_host's_own_atom_eV": {"r²SCAN": 0.53, "PBEsol": 0.41, "RPBE": 0.45}, "vacancy's_formation_energy_with_no_guest_eV": {"r²SCAN": 1.32, "PBEsol": 1.59, "RPBE": 1.26}, "log10_of_the_hop's_rate_per_s": {"100 °C": {"r²SCAN": 6.3, "PBEsol": 8.3, "RPBE": 7.2, "spread": 2.0}, "400 °C": {"r²SCAN": 9.5, "PBEsol": 10.6, "RPBE": 10.0, "spread": 1.1}}, "in_r²SCAN": {"with_no_vacancy": {"distance_from_the_site_Å": 0.0, "neighbours": {"B": {"count": 3, "shortest_Å": 2.07, "mean_Å": 2.17}, "Ru": {"count": 9, "shortest_Å": 2.63, "mean_Å": 2.73}}, "charge_e": -0.48, "volume_Å³": 15.5, "moment_μB": 0.0}, "at_the_start": {"neighbours": {"B": {"count": 3, "shortest_Å": 2.07, "mean_Å": 2.16}, "Ru": {"count": 9, "shortest_Å": 2.69, "mean_Å": 2.83}}, "charge_e": -0.44, "volume_Å³": 17.3, "moment_μB": 0.0, "atoms_near": "B 1.40 0.96 1.18; B 0.13 -2.13 0.44; B -0.72 1.75 -1.19; Ru -1.38 -2.06 -1.05; Ru -1.91 -1.21 1.49; Ru 1.42 2.25 -0.66; Ru -2.43 0.40 -1.23; Ru -1.73 1.85 1.07; Ru -0.27 0.36 2.76; Ru 0.18 0.58 -2.73; Ru 1.94 -1.24 1.82; Ru 3.24 0.65 0.06; Ru 0.46 2.86 2.02"}, "at_the_top": {"neighbours": {"B": {"count": 2, "shortest_Å": 2.06, "mean_Å": 2.08}, "Ru": {"count": 10, "shortest_Å": 2.61, "mean_Å": 2.94}}, "charge_e": -0.45, "volume_Å³": 18.1, "moment_μB": 0.0, "atoms_near": "B 0.56 1.25 1.54; B -0.50 -1.85 0.84; Ru -0.47 1.00 -2.37; Ru -1.93 -1.73 -0.72; Ru -1.76 1.84 1.02; Ru 1.41 -0.86 2.27; Ru 0.84 2.68 -0.22; B -1.28 2.31 -1.00; Ru 2.68 1.13 0.66; Ru -2.32 -0.70 1.87; Ru -0.15 -1.77 -2.61; Ru -2.97 0.70 -1.02; Ru 2.33 1.24 -1.96; B 0.76 -3.02 1.41; Ru 0.23 -3.46 -0.62"}, "moving_most_across_the_top": "the guest", "at_the_end": {"neighbours": {"B": {"count": 3, "shortest_Å": 2.16, "mean_Å": 2.26}, "Ru": {"count": 11, "shortest_Å": 2.71, "mean_Å": 2.9}}, "charge_e": -0.36, "volume_Å³": 16.8, "moment_μB": 0.0}, "jump_Å": 1.77, "neighbours_left_behind": 5, "other_atoms_that_moved_over_1_Å": [], "band": [[0.0, 0.0], [0.1, 0.11], [0.3, 0.23], [0.7], [1.5, 0.01], [1.7, -0.09], [1.7, -0.28], [1.8, -0.37]], "moved_with_spin": false, "rise_in_the_cell's_pressure_from_start_to_top_GPa": -0.42, "estimated_change_at_a_relaxed_volume_eV": {"barrier": -0.01}}}, {"hop": 2, "cell": 1, "between_sites_of": "Ru", "barrier_eV": {"r²SCAN": 0.67, "PBEsol": 0.65, "RPBE": 0.56}, "end_over_start_eV": {"r²SCAN": -0.61, "PBEsol": -0.57, "RPBE": -0.61}, "substitution_energy_eV": {"r²SCAN": -0.11, "PBEsol": -0.1, "RPBE": -0.11}, "binding_to_the_vacancy_eV": {"r²SCAN": 0.13, "PBEsol": 0.13, "RPBE": 0.12}, "activation_over_the_host's_own_atom_eV": {"r²SCAN": -0.03, "PBEsol": -0.05, "RPBE": -0.03}, "barrier_of_the_host's_own_atom_eV": {"r²SCAN": 0.56, "PBEsol": 0.57, "RPBE": 0.46}, "vacancy's_formation_energy_with_no_guest_eV": {"r²SCAN": 1.85, "PBEsol": 2.08, "RPBE": 1.79}, "log10_of_the_hop's_rate_per_s": {"100 °C": {"r²SCAN": 3.9, "PBEsol": 4.1, "RPBE": 5.4, "spread": 1.5}, "400 °C": {"r²SCAN": 8.2, "PBEsol": 8.3, "RPBE": 9.0, "spread": 0.8}}, "in_r²SCAN": {"with_no_vacancy": {"distance_from_the_site_Å": 0.0, "neighbours": {"B": {"count": 2, "shortest_Å": 2.2, "mean_Å": 2.21}, "Ru": {"count": 10, "shortest_Å": 2.57, "mean_Å": 2.73}}, "charge_e": -0.46, "volume_Å³": 15.8, "moment_μB": 0.0}, "at_the_start": {"neighbours": {"B": {"count": 2, "shortest_Å": 2.12, "mean_Å": 2.15}, "Ru": {"count": 9, "shortest_Å": 2.5, "mean_Å": 2.76}}, "charge_e": -0.42, "volume_Å³": 17.0, "moment_μB": 0.0, "atoms_near": "B -0.67 -1.79 -0.92; B -1.47 -0.27 -1.59; Ru 2.23 1.03 -0.46; Ru -1.99 1.56 -0.73; Ru 0.25 -1.46 2.20; Ru 1.36 1.16 1.98; Ru -1.76 0.49 1.96; Ru 0.46 -0.72 -2.58; Ru -2.62 -1.25 -0.02; Ru -0.18 2.88 0.48; B 2.85 -0.57 0.96; Ru 0.42 2.26 -2.23; B 2.45 -1.14 -2.24; B -0.28 0.37 3.52"}, "at_the_top": {"neighbours": {"B": {"count": 3, "shortest_Å": 2.14, "mean_Å": 2.27}, "Ru": {"count": 8, "shortest_Å": 2.67, "mean_Å": 2.89}}, "charge_e": -0.32, "volume_Å³": 17.6, "moment_μB": 0.0, "atoms_near": "B 1.35 -0.97 1.34; B -1.28 -1.06 -1.40; B 2.39 0.29 0.61; Ru -0.51 -0.73 2.51; Ru 1.76 1.91 -0.76; Ru 0.00 0.12 -2.79; Ru 1.01 1.98 1.71; Ru -2.01 1.31 1.59; Ru -1.53 -2.50 0.37; B -2.09 0.38 -2.07; Ru -3.00 -0.45 -0.30; B 1.96 -0.43 -2.32; Ru 0.00 -2.58 -2.03; Ru -2.25 2.25 -1.06; Ru 2.76 -1.91 -0.04; Ru 0.75 -3.00 1.46; Ru -0.52 3.46 0.18; B 1.25 -3.26 -0.56; B -0.57 1.33 3.23"}, "moving_most_across_the_top": "the guest", "at_the_end": {"neighbours": {"B": {"count": 5, "shortest_Å": 2.14, "mean_Å": 2.21}, "Ru": {"count": 9, "shortest_Å": 2.75, "mean_Å": 2.86}}, "charge_e": -0.4, "volume_Å³": 16.0, "moment_μB": 0.0}, "jump_Å": 2.35, "neighbours_left_behind": 7, "other_atoms_that_moved_over_1_Å": [], "band": [[0.0, 0.0], [0.1, 0.16], [0.2, 0.21], [0.3, 0.39], [0.6, 0.5], [0.9, 0.59], [1.4, 0.46], [1.7, 0.37], [2.0, 0.03], [2.2, -0.45], [2.4, -0.65]], "moved_with_spin": false, "rise_in_the_cell's_pressure_from_start_to_top_GPa": 0.02, "estimated_change_at_a_relaxed_volume_eV": {"barrier": 0.0}}}, {"hop": 3, "cell": 2, "between_sites_of": "Ru", "barrier_eV": {"r²SCAN": 0.43, "PBEsol": 0.49, "RPBE": 0.4}, "end_over_start_eV": {"r²SCAN": -0.27, "PBEsol": -0.25, "RPBE": -0.24}, "substitution_energy_eV": {"r²SCAN": -0.12, "PBEsol": -0.13, "RPBE": -0.12}, "binding_to_the_vacancy_eV": {"r²SCAN": 0.06, "PBEsol": 0.07, "RPBE": 0.06}, "activation_over_the_host's_own_atom_eV": {"r²SCAN": -0.01, "PBEsol": 0.08, "RPBE": -0.01}, "barrier_of_the_host's_own_atom_eV": {"r²SCAN": 0.37, "PBEsol": 0.34, "RPBE": 0.35}, "vacancy's_formation_energy_with_no_guest_eV": {"r²SCAN": 1.36, "PBEsol": 1.6, "RPBE": 1.32}, "log10_of_the_hop's_rate_per_s": {"100 °C": {"r²SCAN": 7.1, "PBEsol": 6.3, "RPBE": 7.5, "spread": 1.2}, "400 °C": {"r²SCAN": 10.0, "PBEsol": 9.5, "RPBE": 10.2, "spread": 0.7}}, "in_r²SCAN": {"with_no_vacancy": {"distance_from_the_site_Å": 0.0, "neighbours": {"B": {"count": 1, "shortest_Å": 2.23, "mean_Å": 2.23}, "Ru": {"count": 10, "shortest_Å": 2.51, "mean_Å": 2.66}}, "volume_Å³": 15.3, "moment_μB": 0.0}, "at_the_start": {"neighbours": {"B": {"count": 1, "shortest_Å": 2.19, "mean_Å": 2.19}, "Ru": {"count": 9, "shortest_Å": 2.53, "mean_Å": 2.68}}, "charge_e": -0.33, "volume_Å³": 16.6, "moment_μB": 0.0, "atoms_near": "B -1.85 0.59 -1.01; Ru 1.53 -0.76 1.87; Ru -0.42 -2.38 1.05; Ru 2.02 0.21 -1.68; Ru 2.07 1.58 0.45; Ru -0.32 1.86 -1.88; Ru 1.55 -2.15 -0.52; Ru -2.56 -0.62 0.75; Ru -1.76 2.02 0.58; Ru 0.32 1.57 2.26; B 0.06 0.02 -3.09; B -1.92 0.85 2.30; B -2.75 -0.86 -1.38; Ru -0.85 -0.64 3.22"}, "at_the_top": {"neighbours": {"B": {"count": 3, "shortest_Å": 1.99, "mean_Å": 2.13}, "Ru": {"count": 8, "shortest_Å": 2.54, "mean_Å": 2.78}}, "charge_e": -0.54, "volume_Å³": 17.0, "moment_μB": 0.0, "atoms_near": "B -1.83 -0.68 -0.42; B -1.50 1.54 0.11; B 0.54 0.95 -1.97; Ru 2.12 -1.22 0.68; Ru -0.02 -1.47 2.21; Ru -1.67 1.08 -1.97; Ru -2.16 0.22 1.79; Ru 0.19 2.73 -0.65; Ru 2.55 1.10 -0.55; Ru 1.77 -0.83 -2.10; B -0.27 -0.49 -2.83; Ru -0.12 -2.89 0.03; Ru 1.90 0.20 2.91; Ru -2.62 -2.22 0.79; Ru -1.21 2.82 1.73"}, "moving_most_across_the_top": "B, 2.0 Å from the guest", "at_the_end": {"neighbours": {"B": {"count": 4, "shortest_Å": 2.16, "mean_Å": 2.2}, "Ru": {"count": 11, "shortest_Å": 2.71, "mean_Å": 2.92}}, "volume_Å³": 16.6, "moment_μB": 0.0}, "jump_Å": 2.13, "neighbours_left_behind": 4, "other_atoms_that_moved_over_1_Å": [], "band": [[0.0, 0.0], [0.5, 0.4], [0.8, 0.09], [1.3, 0.07], [1.5, -0.04], [1.5, 0.46], [2.0, 0.05], [2.1, -0.25]], "band's_warnings": ["neb_end_point"], "moved_with_spin": false, "rise_in_the_cell's_pressure_from_start_to_top_GPa": 0.11, "estimated_change_at_a_relaxed_volume_eV": {"barrier": 0.0}}}, {"hop": 4, "cell": 3, "between_sites_of": "Ru", "barrier_eV": {"r²SCAN": 1.52, "PBEsol": 1.57, "RPBE": 1.38}, "end_over_start_eV": {"r²SCAN": 0.28, "PBEsol": 0.21, "RPBE": 0.21}, "substitution_energy_eV": {"r²SCAN": 0.02, "PBEsol": 0.01, "RPBE": 0.02}, "binding_to_the_vacancy_eV": {"r²SCAN": 0.04, "PBEsol": 0.08, "RPBE": 0.02}, "activation_over_the_host's_own_atom_eV": {"r²SCAN": -0.23, "PBEsol": -0.26, "RPBE": -0.2}, "barrier_of_the_host's_own_atom_eV": {"r²SCAN": 1.7, "PBEsol": 1.74, "RPBE": 1.56}, "vacancy's_formation_energy_with_no_guest_eV": {"r²SCAN": 1.11, "PBEsol": 1.45, "RPBE": 1.13}, "log10_of_the_hop's_rate_per_s": {"100 °C": {"r²SCAN": -7.6, "PBEsol": -8.3, "RPBE": -5.8, "spread": 2.5}, "400 °C": {"r²SCAN": 1.8, "PBEsol": 1.4, "RPBE": 2.8, "spread": 1.4}}, "in_r²SCAN": {"with_no_vacancy": {"distance_from_the_site_Å": 0.0, "neighbours": {"B": {"count": 4, "shortest_Å": 2.15, "mean_Å": 2.22}, "Ru": {"count": 10, "shortest_Å": 2.58, "mean_Å": 2.8}}, "charge_e": -0.42, "volume_Å³": 14.8, "moment_μB": 0.0}, "at_the_start": {"neighbours": {"B": {"count": 4, "shortest_Å": 2.11, "mean_Å": 2.24}, "Ru": {"count": 8, "shortest_Å": 2.54, "mean_Å": 2.7}}, "charge_e": -0.39, "volume_Å³": 15.7, "moment_μB": 0.0, "atoms_near": "B -0.87 0.66 -1.80; B 1.63 1.25 0.90; B 0.83 -0.19 -2.08; B 0.10 -1.25 1.99; Ru -1.92 -0.45 1.60; Ru 1.37 -2.01 -0.96; Ru 0.54 2.32 -1.29; Ru -0.79 -2.57 0.42; Ru -0.21 2.26 1.52; Ru 2.53 0.54 -0.91; Ru 2.18 -0.80 1.47; Ru -2.40 -0.94 -1.00; B -1.50 2.46 -1.92; Ru -0.24 0.32 3.53"}, "at_the_top": {"neighbours": {"B": {"count": 3, "shortest_Å": 2.07, "mean_Å": 2.13}, "Ru": {"count": 7, "shortest_Å": 2.47, "mean_Å": 2.82}}, "charge_e": -0.41, "volume_Å³": 17.2, "moment_μB": 0.0, "atoms_near": "B 0.06 -0.27 -2.05; B -0.74 1.25 -1.60; B 2.07 0.42 0.50; Ru -1.13 -1.62 1.49; Ru 0.69 1.88 1.62; Ru 1.54 1.46 -1.52; Ru -1.60 -1.91 -1.14; B 0.94 -2.12 1.59; Ru -1.69 0.73 2.30; Ru -0.24 3.08 -0.59; Ru 0.73 -0.45 3.12; B -3.11 1.20 0.50; Ru 2.89 -1.44 1.27; Ru -1.83 -0.01 -3.05"}, "moving_most_across_the_top": "the guest", "at_the_end": {"neighbours": {"B": {"count": 3, "shortest_Å": 2.17, "mean_Å": 2.23}, "Ru": {"count": 11, "shortest_Å": 2.62, "mean_Å": 2.85}}, "volume_Å³": 16.3, "moment_μB": 0.0}, "jump_Å": 2.51, "neighbours_left_behind": 7, "other_atoms_that_moved_over_1_Å": [], "band": [[0.0, 0.0], [0.1, 0.13], [0.2, 0.04], [0.5, 0.78], [1.2, 1.59], [1.7, 1.4], [2.1, 1.19], [2.5, 0.59], [2.6, 0.43], [2.5, 0.59], [2.5, 0.47]], "band's_warnings": ["neb_end_point"], "moved_with_spin": false, "rise_in_the_cell's_pressure_from_start_to_top_GPa": 0.44, "estimated_change_at_a_relaxed_volume_eV": {"barrier": 0.01}}}], "run_times": ["r²SCAN relaxations and elastic bands in our DFT code, for a hop into a vacancy, 4 runs (107 atoms): 33 to 49 s each on one H200.", "searches for lower electronic states, and single points in r²SCAN, PBEsol and RPBE, in our DFT code, 11 runs (107 to 108 atoms): 987 to 3,531 s each on 16 vCPUs (AMD EPYC).", "a search for paths on the learned potential PET-MAD-S 1.6, 4 runs (107 atoms): 530 to 831 s each on 4 vCPUs (AMD EPYC, Intel Xeon).", "r²SCAN relaxations and elastic bands in our DFT code, for a hop into a vacancy, 4 runs (107 atoms): 618 to 803 s each on 16 vCPUs (AMD EPYC).", "searches for lower electronic states, and single points in r²SCAN, PBEsol and RPBE, in our DFT code, 4 runs (107 atoms): 91 to 107 s each on one H200.", "r²SCAN relaxations in our DFT code, of a guest on the host's site, 4 runs (108 atoms): 117 to 175 s each on 8 vCPUs (AMD EPYC).", "r²SCAN relaxation of an element's crystal in our DFT code, 2 runs (1 to 2 atoms): 9 to 26 s each on 8 vCPUs (AMD EPYC).", "PBEsol relaxation of an element's crystal in our DFT code, 2 runs (1 to 2 atoms): 7 to 16 s each on 8 vCPUs (AMD EPYC, Intel Xeon).", "RPBE relaxation of an element's crystal in our DFT code, 2 runs (1 to 2 atoms): 7 to 23 s each on 8 vCPUs (AMD EPYC)."]}